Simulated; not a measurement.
{"formula": "Na2MnCrTe4", "space_group": "P2/m", "property": "Bader charges", "method": {"name": "r²SCAN+rVV10, with Bader's analysis of the density", "program": "our DFT code", "known_error": "In our tests on over 100 crystals, our DFT code's and VASP's mean charges of an element differed by 0.01 e in the median, and by about 0.3 e at most, in perchlorates, where our DFT code's match a calculation with all the electrons."}, "notes": ["A Bader charge is not an oxidation state: in a salt it's usually smaller, and in an alloy it also counts how the atoms share the space.", "Our own script averages the atoms' charges, and gives any maximum of the density on a bond between two like atoms of a non-metal or metalloid to those atoms.", "Electrons between the atoms, as in an electride, count as an atom's unless the density has a maximum there.", "The values leave out spin–orbit coupling.", "The remaining notes are on the crystal's structure and ground state.", "r²SCAN+rVV10 can give a metal moments that are too large, or that the real one lacks, and can choose the wrong order."], "structure": {"cell": {"a": 7.045, "b": 4.054, "c": 7.715, "beta": 107.53}, "sites": [["Na", "1a", 0, 0, 0], ["Na", "1e", 0.5, 0.5, 0], ["Mn", "1f", 0, 0.5, 0.5], ["Cr", "1g", 0.5, 0, 0.5], ["Te", "2m", 0.2416, 0, 0.7077], ["Te", "2n", 0.2703, 0.5, 0.2959]], "relaxed_in": "r²SCAN+rVV10", "starting_structure": "a calculated one from the Alexandria database"}, "values": {"mean_charges_e": {"Na": 0.84, "Mn": 0.99, "Cr": 1.07, "Te": -0.93}, "mean_basin_volumes_Å3": {"Na": 10.1, "Mn": 13.1, "Cr": 12.4, "Te": 41.1}}, "ground_state": {"method": "r²SCAN+rVV10", "program": "our DFT code", "energy_above_hull_meV_per_atom": 22, "magnetic_order": "ferromagnetic"}, "run_times": {"this_property": ["Our DFT code, r²SCAN+rVV10 single point with Bader charges (8 atoms, 504 k-points, spin-polarised): 80 s on 16 vCPUs (Intel Xeon)."]}}